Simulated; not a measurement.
{"formula": "SrCuPS4", "space_group": "I-4", "property": "second-order optical susceptibility", "method": {"name": "r²SCAN perturbation theory to third order, for the electrons at low frequency with the ions held, on the structure from r²SCAN+rVV10", "program": "The DFT code, with our own scripts for the figures over directions", "known_error": "In our tests on 17 crystals with gaps over 1.5 eV in r²SCAN, a main entry was typically 15% from the one measured with infrared light and at worst 3 times it, in NaNO₂, and small entries were far rougher."}, "notes": ["The response has local fields but no excitons, and keeps r²SCAN's own gap, which is about 2.3 eV on its k-mesh, though a mesh can miss the band edges.", "d is half of χ⁽²⁾, in Voigt's notation with x, y and z along a, b and c. Symmetry, and Kleinman's at low frequency, gives the entries that aren't listed, and all change sign in the inverted crystal.", "A powder's d is Kurtz and Perry's root mean square over orientations, which ignores phase matching. The largest d is a size, without its sign.", "Copper's filled 3d levels lie too high in r²SCAN, which often makes the gap far too narrow, so the electrons' response may be several times too large.", "The remaining notes are on the crystal's structure and ground state.", "r²SCAN+rVV10 puts Cu's and Ag's filled d levels too high, so such a compound's gap is typically 0.6 to 1.1 eV too narrow, and can close."], "values": {"powder_d_pm_per_V": 31.4, "largest_d_with_pump_and_harmonic_polarised_alike_pm_per_V": 43.0, "light_polarised_for_that_d": "at θ = 55° from z and φ = 11° from x", "d_pm_per_V": {"d31": -34.7, "d14": -13.4}, "refractive_indices_for_light_polarised": {"across c": 2.345, "along c": 2.172}, "miller_ratio_pm_per_V": 0.414}, "structure": {"cell": {"a": 6.572, "c": 7.772}, "sites": [["Sr", "2a", 0, 0, 0], ["Cu", "2b", 0, 0, 0.5], ["P", "2c", 0, 0.5, 0.25], ["S", "8g", 0.1543, 0.2632, 0.3672]], "relaxed_in": "r²SCAN+rVV10", "starting_structure": "a calculated one from the Alexandria database"}, "ground_state": {"method": "r²SCAN+rVV10", "program": "dft", "energy_above_hull_meV_per_atom": 114, "magnetic_order": "none"}, "notes_on_the_results": {"notes": ["Miller's ratio is the powder's d over the cube of the mean linear susceptibility. The run bounds its own numerical error at 0.07 pm/V in an entry of d."]}, "run_times": {"this_property": ["r²SCAN DFPT Raman tensors and χ⁽²⁾ with their ground state (7 atoms, 4×4×4 k-mesh, further k-points of its own for the field's response): 17 s on 16 vCPUs (AMD EPYC)."]}}